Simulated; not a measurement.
{"formula": "SrPbSn2Br8", "space_group": "P2/m", "property": "relaxed structure and formation energy", "method": {"name": "r²SCAN+rVV10", "program": "dft"}, "notes": ["A learned potential took the relaxation's first steps, and DFT finished it. No distortion of lower symmetry was looked for, except any that an order of spins or orbitals brings, so the crystal may be unstable against one.", "The values with spin–orbit coupling rest on a further run, with no atom moved. All the others leave it out. In our tests on four compounds of Pb, formation energies lay 0.12 eV per atom below measured enthalpies on average without the coupling, and 0.03 below with it.", "The hull is built from a list of measured and predicted phases of these elements, in the same method. Most of those were relaxed by a learned potential and then loosely by DFT, which in a few left the potential's cell as it was.", "Without spin–orbit coupling, which lowers free atoms of Tl, Pb, Bi and Po, the cohesive energy is too high.", "A label such as Br1 counts that element's sites, in the structure's order.", "Our list of phases has no other structure of this formula, so none was compared.", "Without spin–orbit coupling, the gap in r²SCAN+rVV10 of a halide of Tl or Pb is typically about 10% too narrow.", "With spin–orbit coupling a gap in r²SCAN+rVV10 is usually too narrow, so it needn't be nearer the real one than the gap without."], "structure": {"cell": {"a": 6.779, "b": 8.926, "c": 7.052, "beta": 90.22}, "sites": [["Sr", "1a", 0, 0, 0], ["Pb", "1b", 0, 0.5, 0], ["Sn", "2l", 0.5, 0.251, 0.5], ["Br", "2m", 0.2507, 0, 0.6429], ["Br", "2n", 0.2492, 0.5, 0.6447], ["Br", "4o", 0.2571, 0.2515, 0.1496]], "relaxed_in": "r²SCAN+rVV10", "before_relaxation": {"source": "a calculated one from the Alexandria database", "space_group": "P2/m", "cell": {"a": 6.894, "b": 9.106, "c": 7.232, "beta": 90.21}, "sites": [["Sr", "1a", 0, 0, 0], ["Pb", "1b", 0, 0.5, 0], ["Sn", "2l", 0.5, 0.251, 0.5], ["Br", "2m", 0.2651, 0, 0.6557], ["Br", "2n", 0.2629, 0.5, 0.6576], ["Br", "4o", 0.2429, 0.2513, 0.1621]]}}, "values": {"formation_energy_eV_per_atom": -1.229, "energy_above_hull_meV_per_atom": 57, "cohesive_energy_eV_per_atom": 3.22, "band_gap_eV": 2.45, "gap_is_direct": false, "least_direct_gap_eV": 2.69, "density_g_per_cm3": 4.56, "volume_Å3_per_atom": 35.56, "magnetic_order": "none", "formation_energy_with_spin_orbit_eV_per_atom": -1.199, "band_gap_with_spin_orbit_eV": 2.23, "least_direct_gap_with_spin_orbit_eV": 2.38, "dimensions_of_bonding": 3, "is_polar": false, "nearest_neighbours_Å": {"Sn–Br": 2.96, "Pb–Br": 3.01, "Sr–Br": 3.03}, "neighbours": {"Sr": "6 Br (4 at 3.03 and 2 at 3.04 Å) [SrBr₆ octahedron, angles 84 to 96°]", "Pb": "6 Br (4 at 3.01 and 2 at 3.03 Å) [PbBr₆ octahedron, angles 85 to 95°]", "Sn": "6 Br (2 at 2.96 and 4 at 2.98 Å) [SnBr₆ octahedron, angles 83 to 97°]", "Br1": "2 Sn at 2.98 Å and 1 Sr at 3.04 Å", "Br2": "2 Sn at 2.98 Å and 1 Pb at 3.03 Å", "Br3": "1 Sn at 2.96 Å, 1 Pb at 3.01 Å and 1 Sr at 3.03 Å"}, "lowest_mixture_of_other_formulas": [{"formula": "SnBr2", "space_group": "Pnma", "share_of_atoms": 0.5, "formation_energy_eV_per_atom": -0.832, "structure_is_from": "the Materials Project"}, {"formula": "PbBr2", "space_group": "Pnma", "share_of_atoms": 0.25, "formation_energy_eV_per_atom": -1.055, "structure_is_from": "the Materials Project"}, {"formula": "SrBr2", "space_group": "P4/n", "share_of_atoms": 0.25, "formation_energy_eV_per_atom": -2.424, "structure_is_from": "the Materials Project"}], "energy_above_that_mixture_meV_per_atom": 57}, "notes_on_the_results": {"notes": ["Through its 6 Br, Sr shares edges with 2 Pb, and corners with 8 Sn. Through its 6 Br, Pb shares edges with 2 Sr, and corners with 8 Sn. Through its 6 Br, Sn shares edges with 2 Sn, and corners with 4 Sr and 4 Pb.", "The formation energy is relative to fcc Sr (ferromagnetic in r²SCAN+rVV10, unlike the real metal; the moments lower that metal by about 8 meV per Sr atom), fcc Pb, grey Sn and solid Br₂.", "No moments survive from a start with parallel spins.", "The band gap is indirect, from the zone-boundary point k = (0, 0.5, 0) to Γ. The least direct gap lies at a point near k = (0.31, 0, 0.04). Here k is in the reciprocal axes of the conventional cell."], "on_the_method": {"known_error": "On compounds with a large volume per atom in our tests, it missed measured formation enthalpies by 0.06 eV per atom and volumes by 1.7% on average. Its competing phases and elements may have used any of our builds. Put on one zero, their energies agreed within 0.13 meV per atom in nine of ten, but about one magnetic run in fifty ended in another state."}}, "run_times": {"relaxation_and_ground_state": ["The learned potential PET-MAD, first guess at the structure, which DFT may not use (12 atoms): 11 s on 4 vCPUs (AMD EPYC).", "r²SCAN+rVV10 single point, 2 runs (12 atoms): 8 s (16 k-points) and 22 s (24 k-points, spin-polarised) on 4 vCPUs (Intel Xeon).", "r²SCAN+rVV10 relaxation, 2 runs (12 atoms): 11 s (96 k-points, 2 steps) and 16 s (24 k-points, 6 steps) on 16 vCPUs (Intel Xeon).", "r²SCAN+rVV10 single point with band energies, 2 runs (12 atoms, 24 k-points): 8 s (bands at 28 k-points) and 9 s (bands at 71 k-points) on 16 vCPUs (Intel Xeon).", "r²SCAN+rVV10 single point with band energies, 2 runs (12 atoms, 24 k-points): 9 s (bands at 10 k-points) and 11 s (bands at 20 k-points) on 4 vCPUs (Intel Xeon).", "r²SCAN+rVV10+SOC single point with band energies, 2 runs (12 atoms, 16 k-points): 12 s (bands at 13 k-points) and 19 s (with a search for the band edges over many further k-points) on 16 vCPUs (Intel Xeon).", "Together these used 24 vCPU-minutes."]}}